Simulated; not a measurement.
{"formula": "K2PdTe2", "space_group": "Immm", "property": "band gap", "method": {"name": "HSE06, without phonons or spin–orbit coupling, but for the values that name the coupling", "program": "dft", "known_error": "In our tests on nine compounds of Pd, Pt or Ir without moments, none an oxide, fluoride or chloride, HSE06 missed the measured gap by 0.3 eV on average, either way."}, "notes": ["HSE06's band edges were sought on its k-mesh, at points where the ground state's bands lie at or near their edges, and where its own levels pointed to a narrower gap. So a place that symmetry doesn't fix is usually taken from those bands, and is only rough.", "The change that spin–orbit coupling makes to the gap is from HSE06 made self-consistent with it.", "Coordinates of k are in the reciprocal axes of the conventional cell."], "caution": "The crystal's structure or ground state is in some doubt; see the notes after the results.", "values": {"band_gap_eV": 0.9, "gap_type": "indirect", "valence_top_at": "Γ", "conduction_bottom_at": "near k = (0.26, 0.5, 0)", "least_direct_gap_eV": 1.93, "least_direct_gap_at": "near k = (0.26, 0.52, 0)", "band_gap_with_spin_orbit_eV": 0.78, "least_direct_gap_with_spin_orbit_eV": 1.85}, "structure": {"cell": {"a": 3.995, "b": 7.862, "c": 10.16}, "sites": [["K", "4i", 0, 0, 0.2986], ["Pd", "2b", 0, 0.5, 0.5], ["Te", "4g", 0, 0.2231, 0]], "relaxed_in": "r²SCAN+rVV10", "starting_structure": "a calculated one from the Materials Project"}, "ground_state": {"method": "r²SCAN+rVV10", "program": "dft", "energy_above_hull_meV_per_atom": 0, "band_gap_eV": 0.63, "band_gap_with_spin_orbit_eV": 0.52, "magnetic_order": "none"}, "notes_on_the_results": {"notes": ["The remaining notes are on the crystal's structure and ground state.", "Learned potentials relaxed some other structures of this formula and put them higher, and DFT didn't calculate them, so one may still be lower."]}, "run_times": {"this_property": ["HSE06 single point with band energies, 2 runs (5 atoms): 7 s (45 k-points, bands at 2 k-points) and 19 s (135 k-points, bands at 8 k-points) on 16 vCPUs (Intel Xeon).", "HSE06 single point (5 atoms, 135 k-points): 7 s on 16 vCPUs (AMD EPYC).", "HSE06+SOC single point with band energies (5 atoms, 45 k-points, bands at 2 k-points): 44 s on 16 vCPUs (Intel Xeon).", "Together these used 21 vCPU-minutes."]}}